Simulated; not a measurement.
{"formula": "Ti3AlC2", "space_group": "P6_3/mmc", "property": "the optical frequencies, with the atoms that move in each", "method": {"name": "lattice dynamics at Γ, starting from the crystal as relaxed in rev-vdW-DF2", "program": "VASP 6.6.1", "run_in": "rev-vdW-DF2", "as_run": ["VASP calculated the vibrations at Γ from displacements in rev-vdW-DF2, for the relaxed crystal."], "in_general": "The harmonic frequencies at the zone centre of the primitive cell are calculated in the ground state's own method and magnetic order, for a metal or an insulator. They leave out the longitudinal shift, anharmonicity and the rest of the zone, so they can't show that a crystal is stable. Against 15 or more crystals' measurements, r²SCAN's and HSE06's highest frequency was typically 2 or 3% off, more if soft. Our DFT code gives the force constants, or VASP the forces on displaced atoms, from which our own scripts take them. The scripts impose the crystal's symmetry and the acoustic sum rule, and find the modes."}, "notes": ["VASP calculated the vibrations at Γ from displacements in rev-vdW-DF2, for the relaxed crystal."], "values": {"lowest_optical_vibration_at_Γ_in_cm⁻¹": 75, "highest_vibration_at_Γ_without_the_longitudinal_shift_in_cm⁻¹": 663}, "structure": {"cell": {"a": 3.068, "c": 18.561}, "sites": [["Ti", "2a", 0, 0, 0], ["Ti", "4f", "1/3", "2/3", 0.1271], ["Al", "2b", 0, 0, 0.25], ["C", "4f", "1/3", "2/3", 0.5694]], "relaxed_in": "rev-vdW-DF2", "starting_structure": "a calculated one from the Materials Project"}, "notes_on_the_results": {"notes": ["Optical vibrations at Γ in cm⁻¹, each with the element that has the largest share of its kinetic energy: 75 (×2, 86% Ti), 115 (87% Ti), 126 (×2, 66% Al), 165 (×2, 85% Al), 184 (×2, 92% Ti), 197 (50% Ti), 200 (×2, 60% Ti), 271 (93% Ti), 282 (×2, 100% Ti), 282 (×2, 98% Ti), 287 (76% Al), 339 (54% Al), 395 (97% Ti), 409 (87% Ti), 547 (84% C), 557 (84% C), 627 (×2, 92% C), 629 (×2, 92% C), 629 (×2, 85% C), 630 (×2, 86% C), 659 (93% C), 663 (93% C).", "Each element's frequency in cm⁻¹, if one of its atoms moved in every primitive cell, all in step, with the other atoms held, as a root mean square over sites and directions: Ti 282, Al 207 and C 589. That leaves out the forces between an atom and its own copies, the nearest 3.1 Å away, so an atom that moved alone could be far faster. The root mean square of all the frequencies at Γ, with the three acoustic ones as zero, is 403 cm⁻¹."]}, "run_times": {"this_calculation": ["VASP, rev-vdW-DF2 forces in one displaced cell for Γ phonons, 7 runs (12 atoms, 768 k-points): 3.6 to 10 min each on 16 vCPUs, summing to 51 min."]}}